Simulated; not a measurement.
{"material": "amorphous Fe₆₅P₂₁Zr₈Ga₆", "nominal_atomic_percent": {"Fe": 65.0, "Ga": 6.0, "P": 21.0, "Zr": 8.0}, "how_its_cells_were_made": "The learned potential PET-OMat-S 1.0 cooled 4 melts of about 100 atoms (starting temperature 1500 to 1800 K) at 17 to 20 K/ps, with its pressure corrected to DFT's, to 45% of their starting temperature, and then to 300 K in a few ps. VASP, in r²SCAN at one k-point, with collinear spin from a ferromagnetic start, then relaxed each glass's atoms and volume at 0 K. So fast a quench leaves more disorder than a real glass has, and the composition may really crystallise or unmix.", "cell": "Number 3 of 4. One cell's values scatter about the glass's.", "atoms_in_the_cell": {"Fe": 63, "Ga": 6, "P": 20, "Zr": 8}, "structure": {"method": "A learned potential's quench, relaxed in r²SCAN by VASP.", "cubic_cell_side_angstrom": 10.799, "positions_angstrom": {"Fe": [[3.34, 0.55, 2.58], [2.42, 10.17, 0.49], [5.71, 4.1, 2.76], [2.9, 4.32, 5.4], [10.16, 10.08, 4.7], [9.98, 7.63, 3.15], [7.86, 4.25, 7.66], [0.72, 8.4, 1.35], [4.27, 1.03, 0.09], [3.73, 6.61, 3.87], [9.23, 9.9, 2.16], [3.13, 7.95, 0.17], [0.54, 3.75, 5.73], [9.0, 9.68, 10.29], [3.1, 8.4, 7.95], [1.62, 4.08, 1.43], [8.17, 3.37, 2.19], [6.81, 2.49, 6.45], [3.26, 8.6, 5.37], [1.72, 5.41, 7.51], [1.87, 1.69, 0.97], [7.96, 7.43, 9.89], [2.89, 8.93, 2.72], [0.89, 9.5, 6.85], [10.5, 3.8, 8.42], [8.36, 3.55, 10.37], [4.84, 9.82, 1.24], [0.12, 0.17, 0.24], [6.29, 0.61, 4.78], [10.49, 2.43, 2.13], [7.66, 6.25, 6.05], [6.98, 9.49, 8.85], [10.03, 5.61, 6.93], [4.0, 0.11, 4.77], [1.66, 10.77, 4.8], [1.77, 4.44, 9.73], [10.57, 4.46, 3.43], [5.83, 1.4, 2.29], [10.01, 7.83, 5.94], [1.63, 6.34, 2.57], [5.75, 4.68, 5.18], [1.96, 2.46, 3.57], [4.51, 2.57, 4.5], [10.64, 1.83, 4.48], [5.05, 9.76, 6.82], [8.62, 3.86, 4.81], [8.65, 0.99, 5.64], [9.25, 9.81, 7.26], [0.95, 6.03, 4.9], [5.76, 2.97, 0.27], [8.5, 1.09, 3.28], [3.73, 6.31, 6.5], [3.88, 2.78, 1.93], [0.18, 1.07, 6.81], [2.52, 1.89, 6.02], [5.82, 7.66, 7.85], [6.66, 0.06, 10.79], [5.17, 9.14, 3.66], [6.44, 5.33, 9.54], [7.02, 8.66, 1.22], [1.12, 8.38, 4.25], [5.68, 0.91, 8.61], [5.55, 7.6, 10.32]], "Ga": [[3.73, 6.28, 9.02], [0.78, 10.79, 2.58], [10.77, 2.74, 10.54], [4.44, 9.74, 9.52], [8.7, 1.27, 0.77], [5.58, 7.39, 5.31]], "P": [[6.89, 2.7, 4.07], [9.13, 7.9, 1.02], [10.78, 10.3, 8.86], [1.7, 3.2, 7.58], [9.3, 6.07, 4.56], [1.55, 6.31, 0.24], [6.94, 4.88, 0.93], [9.41, 2.89, 6.65], [3.36, 3.06, 10.54], [8.34, 7.78, 7.61], [6.7, 2.85, 9.0], [2.83, 10.5, 6.8], [7.16, 10.8, 6.95], [9.0, 5.48, 9.17], [6.94, 10.3, 2.72], [1.43, 7.39, 6.62], [5.9, 5.51, 7.3], [4.86, 7.63, 1.88], [4.75, 1.41, 6.55], [3.25, 4.51, 3.19]], "Zr": [[4.33, 3.56, 8.06], [9.95, 5.42, 0.85], [7.73, 9.06, 5.0], [2.12, 1.03, 8.97], [7.1, 6.45, 2.98], [8.73, 1.3, 8.68], [0.06, 7.5, 9.01], [4.15, 5.36, 0.8]]}}, "density": {"method": "The volume that VASP's r²SCAN gave after the learned potential's quench.", "known_error": "Against 31 measured amorphous metals it was 3% high on average, and its root-mean-square error in a change was 9%.", "g_per_cm3": 6.97}}